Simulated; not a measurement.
{"property": "adsorption energy", "adsorbate": "CoCp2", "adsorbate_name": "bis(cyclopentadienyl)cobalt", "adsorbate_formula": "C10H10Co", "surface": "bare Pt(111)", "series": ["Adsorption of the compounds MCp2 on bare Pt(111), changing the central atom M", "Adsorption of CoCp2 on the close-packed faces of bare metals, changing the metal"], "definition": "The energy of the slab with one adsorbate, less those of the relaxed clean slab and the free adsorbate, so that a negative one means binding. It has no zero-point, thermal or spin–orbit term.", "method": "Plane-wave PAW DFT, with a dipole correction and Gaussian smearing of 0.2 eV, extrapolated to none. r²SCAN+rVV10 relaxed the slabs at a cutoff of 570 eV with a Γ-centred 3×3 mesh. rev-vdW-DF2 and vdW-DF2 each relaxed the lowest structure and its references again, with no search of its own (so a looser form may be lower in it) and with the slab scaled to its own lattice, at 510 eV (570 for vdW-DF2). The free adsorbate is in a box, at Γ with 0.01 eV of smearing, relaxed from a conformer that the learned potential OrbMol chose. The DFT code's cutoffs are the middle of a smooth edge, and its single points have its search for lower electronic states. Its runs with the adsorbate are spin-polarised, with a free moment.", "slab": "The slab was cut from the bulk crystal, with 4 atomic layers. The lowest 2 are held at the bulk's places. Its cell has 64 Pt, and one adsorbate on one side, which is 0.94 per nm².", "search": "The learned potential PET-MAD with D3 and another learned potential proposed poses from 240 starts and 48 further moves. DFT took a few steps in 17 trials, and went on to relax 8. The search was for the whole molecule, and didn't look for its reactions, whose products may lie much lower. A further search with PET-MAD, from 80 more starts, let the molecule's ligands slip on its metal, and DFT's trials include its best whole poses. Starts were put in contact, so a barrier may lie between the gas and a structure here.", "known_errors": "Against 16 measured energies of NH₃ and small organic molecules on Cu, Ag, Au and Pt, r²SCAN+rVV10 failed our check. It missed them by 0.22 eV on average (31% of their mean), always binding too strongly, and changes between like cases by 0.22 eV (42%). The other methods' errors in the energies were 11% in rev-vdW-DF2, 34% in vdW-DF2 and 55% in RPBE (4 cases). None of those adsorbates had Co. Against the RPA on its own structures, on Cu, Ru, Mo and TiN, r²SCAN+rVV10 bound molecules more strongly by 0.42 eV on average (44%, in 38 cases), and atoms and radicals by 0.45 eV (12%, in 17). rev-vdW-DF2 did so by 21% and 13%. In 70 random cases, two searches that were at least as thorough as this one differed by over 0.05 eV in five (by up to 1.2 eV, or about 50%), and in a sixth only one of them found a minimum with the molecule whole. So a lower structure is missed in a few per cent or more. In 25 cases, 1.3 to 2 times the area moved the energy by 0.02 eV on average (1%), and 0.19 at most. On ten metallic faces two more held layers moved CO's and O's energies by 0.06 eV on average (2%), and by 0.13 at most.", "notes": ["A ligand has slipped or loosened, so that 4 of the molecule's 10 Co–C bonds are still near a normal length.", "The energies here count from the unsheared slab, with the crystal's own stacking."], "doubts": ["Some of these results are doubtful; see the notes after them."], "adsorption_energy_eV": {"r²SCAN+rVV10": -3.06, "rev-vdW-DF2": -2.59, "vdW-DF2": -1.22}, "agreement": "The 3 functionals agree on the sign. They span 1.84 eV, or 60% of r²SCAN+rVV10's value.", "in_r²SCAN+rVV10": {"geometry": {"about": "A bond here is a distance within 0.4 Å of the sum of two covalent radii, or 0.3 Å with H.", "binding": "Its Co is bonded to 3 Pt of the surface; 6 of its C are each bonded to 1 Pt of the surface. Within the adsorbate 6 Co–C bonds opened.", "bonds_to_the_surface": {"adsorbate Co (which had bonds to 10 C) to surface Pt": {"ang": [2.41, 2.56, 2.57], "bond_index_ICOBI": [0.34, 0.23, 0.23]}, "adsorbate C (which had bonds to 2 C, 1 H and 1 Co) to surface Pt": {"ang": [2.07, 2.07, 2.1, 2.1, 2.19, 2.19], "bond_index_ICOBI": [0.6, 0.6, 0.57, 0.57, 0.52, 0.52]}}, "height_of_its_lowest_Co_over_the_outermost_Pt_ang": 1.89, "its_most_changed_bonds_free_and_adsorbed_ang": {"Co–C": [[2.091, 3.558], [2.092, 3.558], [2.065, 3.097], [2.066, 3.097]], "C–C": [[1.405, 1.496], [1.405, 1.496], [1.442, 1.52], [1.442, 1.52]], "C–H": [[1.079, 1.098], [1.079, 1.098], [1.079, 1.091], [1.079, 1.091]]}, "largest_move_in_the_slab_but_for_H_ang": {"Pt": 0.33}, "shortest_distance_to_its_periodic_images_ang": 2.38}, "parts_of_the_energy_eV": {"straining_the_slab": 0.75, "straining_the_adsorbate": 8.67, "between_its_periodic_images_without_the_slab": 0.02, "joining_the_two_in_those_shapes": -12.5}, "rVV10's_term_within_the_whole_eV": -1.17, "bader_charges_e": {"net_on_the_adsorbate's_atoms": 0.4, "at_its_closest_bonds_before_and_after": {"adsorbate Co (which had bonds to 10 C)": [0.79, 0.74], "adsorbate C (which had bonds to 2 C, 1 H and 1 Co)": [-0.12, -0.04], "surface Pt": [-0.05, -0.2]}}, "dipole_of_the_free_adsorbate_debye": 0.04, "work_function_clean_and_covered_eV": [5.82, 4.03], "d_band_centre_of_the_clean_site_from_the_fermi_level_eV": {"Pt": -2.36}, "moments_muB": {"free_adsorbate": 1.0, "clean_slab": 0.0, "slab_with_the_adsorbate": 2.37, "of_which_on_the_adsorbate_by_hirshfeld": 1.43, "largest_on_an_atom_of_the_slab": {"Pt": 0.1}}, "other_relaxed_structures": [{"binding": "1 of its C is bonded to 1 Pt of the surface.", "closest_bonds": ["adsorbate C (which had bonds to 2 C, 1 H and 1 Co) to surface Pt, 2.32 Å"], "moment_muB": 0.0, "energy_from_the_same_zero_eV": -2.13}, {"binding": "Its C is near enough to the surface's Pt for a long or partial bond.", "closest_bonds": ["adsorbate C (which had bonds to 2 C, 1 H and 1 Co) to surface Pt, 2.72 Å"], "moment_muB": 0.0, "energy_from_the_same_zero_eV": -2.12}, {"binding": "It is split into C10H9Co (bonded to the surface's Pt) and H (bonded to the surface's Pt). Within the adsorbate 1 C–H bond opened.", "moment_muB": 0.0, "energy_from_the_same_zero_eV": -2.82}], "structure": {"about": "In Å, from the slab's nearest atom, with z along the outward normal.", "cell_ang": [[11.102, 0.0, 0.0], [-5.551, 9.615, 0.0], [0.0, 0.0, 28.0]], "adsorbate": ["Co 4.15 -1.11 1.84", "C 5.91 -1.77 2.88", "C 5.58 -0.41 3.08", "C 6.42 0.39 2.16", "C 7.64 -0.43 1.91", "C 7.15 -1.86 2.06", "H 5.59 -2.59 3.52", "H 5.12 0.02 3.96", "H 6.54 1.45 2.38", "H 8.51 -0.17 2.53", "H 7.87 -2.59 2.43", "C 2.72 -0.41 3.08", "C 1.89 0.39 2.17", "C 0.66 -0.43 1.91", "C 1.16 -1.86 2.06", "C 2.40 -1.77 2.88", "H 3.18 0.01 3.97", "H 1.77 1.45 2.38", "H -0.21 -0.17 2.53", "H 0.44 -2.59 2.43", "H 2.71 -2.59 3.51"], "nearest_atoms_of_the_slab": ["Pt 0.00 0.00 0.00", "Pt 8.30 0.00 0.00", "Pt 1.39 -2.40 0.05", "Pt 6.91 -2.39 0.05", "Pt 5.56 0.22 0.15", "Pt 2.74 0.22 0.16", "Pt 4.15 -2.46 -0.15", "Pt 6.96 2.53 -0.14", "Pt 1.34 2.53 -0.14", "Pt -1.40 -2.40 -0.15", "Pt -0.01 -4.75 -0.11", "Pt 8.31 -4.75 -0.11", "Pt 4.15 2.54 -0.08", "Pt 9.70 2.43 -0.12"]}}, "as_the_other_functionals_relaxed_it": {"rev-vdW-DF2": {"lattice_longer_by_percent": 0.7, "binding": "Its Co is bonded to 3 Pt of the surface; 6 of its C are each bonded to 1 Pt of the surface. Within the adsorbate 4 Co–C bonds opened.", "bond_from_its_Co_to_Pt_ang": 2.44}, "vdW-DF2": {"lattice_longer_by_percent": 4.9, "binding": "Its Co is bonded to 3 Pt of the surface; 5 of its C are each bonded to 1 Pt of the surface. Within the adsorbate 7 Co–C bonds opened.", "bond_from_its_Co_to_Pt_ang": 2.43}}, "orbital_levels_from_the_vacuum_eV": {"about": "An empty level within 1.2 eV of the vacuum is left out.", "r²SCAN+rVV10": {"free_adsorbate": {"highest_filled": -3.04, "lowest_empty": -2.17}}}, "notes_on_the_results": {"doubts": ["It counts as whole, but has 6 Co–C bonds stretched by over 18%, and so has gone part of the way to a reaction."]}, "runs_below": "They are those on the slab with its adsorbate, and any that ran out of memory. The references' had like inputs, and are left out with their warnings. The first steps were stopped after six on purpose, which the DFT code can call a failure.", "run_times": ["relaxations with a learned potential, and not DFT (85 atoms): 26 s on one shared H100.", "search for poses with the learned potential PET-MAD-S 1.6.0 and D3, 2 runs (85 atoms): 657 to 1,263 s each on 16 vCPUs (AMD EPYC, Intel Xeon).", "r²SCAN+rVV10 first steps from several poses in the DFT code, 5 runs (85 atoms): 1,307 to 4,343 s each on 16 vCPUs (AMD EPYC, Intel Xeon).", "r²SCAN+rVV10 relaxation, 6 runs (85 atoms): 275 to 2,029 s each on 16 vCPUs (AMD EPYC, Intel Xeon).", "r²SCAN+rVV10 single point (85 atoms): 1,548 s on 16 vCPUs (AMD EPYC).", "r²SCAN+rVV10 single point, 3 runs (85 atoms): 844 to 960 s each on 8 vCPUs (Intel Xeon).", "rev-vdW-DF2 relaxation (85 atoms): 444 s on 16 vCPUs (AMD EPYC).", "rev-vdW-DF2 single point (85 atoms): 676 s on 16 vCPUs (Intel Xeon).", "vdW-DF2 relaxation (85 atoms): 2,463 s on 16 vCPUs (Intel Xeon).", "vdW-DF2 single point (85 atoms): 744 s on 16 vCPUs (Intel Xeon)."]}